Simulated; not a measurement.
{"formula": "Cs2LiCr(CN)6", "space_group": "Fm-3m", "property": "magnetic ground state among collinear orders", "method": {"name": "r²SCAN", "program": "dft", "known_error": "On insulators without a U in our tests, it told rightly whether a magnet has a net moment or is an antiferromagnet in 124 of 135, missed measured ordered moments by 0.4 μB on average, and gave an order to 9 of 22 that really have none. Its competing phases and elements may have used one too. Put on one zero, their energies agreed within 0.13 meV per atom in nine of ten, but about one magnetic run in fifty ended in another state."}, "notes": ["The moments are spins alone, and a site's is that within a sphere whose radius is about 0.4 of its atom's shortest bond."], "caution": "Some of these results are doubtful; see the notes after them.", "values": {"magnetic_order": "antiferromagnetic", "kind_of_order_is_decided_in_this_method": true, "net_moment_μB_per_formula_unit": 0.0, "site_moments_μB": {"Cr": [2.23, -2.23], "N": [0.04, -0.04]}, "list_of_orders": [{"order": "the ground state's order (spins opposed in 2/3 of the Cr–Cr pairs at 7.61 Å)", "energy_meV_per_magnetic_atom": -2.1}, {"order": "spins opposed in half of the Cr–Cr pairs at 7.61 Å", "energy_meV_per_magnetic_atom": -1.6}, {"order": "parallel spins", "energy_meV_per_magnetic_atom": 0}, {"order": "no moments", "energy_meV_per_magnetic_atom": 2389}]}, "structure": {"cell": {"a": 10.765}, "sites": [["Cs", "8c", 0.25, 0.25, 0.25], ["Li", "4a", 0, 0, 0], ["Cr", "4b", 0.5, 0.5, 0.5], ["C", "24e", 0.3106, 0, 0], ["N", "24e", 0.2026, 0, 0]], "relaxed_in": "r²SCAN", "starting_structure": "a calculated one from the Materials Project"}, "ground_state": {"method": "r²SCAN", "program": "dft", "energy_above_hull_meV_per_atom": 163}, "notes_on_the_results": {"notes": ["By their coarse meshes of k-points, the list's energies can be several meV off.", "Spins are opposed in 2/3 of the Cr–Cr pairs at 7.61 Å and in none at 10.77 Å. The spins form alternating (100) layers, 5.4 Å apart. With its spins parallel, the net moment is 3.00 μB per formula unit, which counts the spin outside the spheres too.", "This is the lowest state found from four collinear starts. The list's distances and energies, per Cr, are from rougher runs with fewer k-points, on the structure relaxed from parallel spins. With the full k-points, and relaxed only where that promised a gain, this state lies 2.1 meV per Cr below parallel spins. Relaxing this order promised next to no gain, so its structure is the one to which the parallel start relaxed. In the list, the state at +2389 is a metal.", "Without a U, the gap in r²SCAN of a compound with moments on an open d shell can be several times too narrow."]}}